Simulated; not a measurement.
{"formula": "Ti5PdPt2", "space_group": "P-4m2", "property": "relaxed structure and formation energy", "method": {"name": "r²SCAN", "program": "dft", "known_error": "On alloys and other crystals with few anions or none in our tests, it missed measured formation enthalpies by 0.05 eV per atom and volumes by 1.5% on average. Its competing phases and elements may have used any of our builds. Put on one zero, their energies agreed within 0.13 meV per atom in nine of ten, but about one magnetic run in fifty ended in another state."}, "notes": ["A learned potential took the relaxation's first steps, and DFT finished it. No distortion of lower symmetry was looked for, except any that an order of spins or orbitals brings, so the crystal may be unstable against one.", "The values with spin–orbit coupling rest on a further run, with no atom moved. All the others leave it out.", "The hull is built from a list of measured and predicted phases of these elements, in the same method. Most of those were relaxed by a learned potential and then loosely by DFT, which in a few left the potential's cell as it was.", "In our tests the cohesive energies of 22 transition metals missed by 0.4 eV per atom on average, and a compound carries its elements' errors in proportion.", "The states at the Fermi level are averaged over about 0.1 eV.", "A label such as Ti1 counts that element's sites, in the structure's order.", "The formation energy is relative to ω-Ti (lower in r²SCAN than its usual form), fcc Pd (ferromagnetic in r²SCAN, unlike the real metal; the moments lower that metal by about 10 meV per Pd atom) and fcc Pt.", "Our list of phases has no other structure of this formula, so none was compared."], "values": {"formation_energy_eV_per_atom": -0.756, "energy_above_hull_meV_per_atom": 0, "cohesive_energy_eV_per_atom": 5.62, "band_gap_eV": 0.0, "states_at_fermi_level_per_eV_per_atom": 0.74, "unenhanced_sommerfeld_coefficient_mJ_per_K2_per_mol_of_atoms": 1.75, "density_g_per_cm3": 9.79, "volume_Å3_per_atom": 15.6, "magnetic_order": "none", "formation_energy_with_spin_orbit_eV_per_atom": -0.76, "band_gap_with_spin_orbit_eV": 0.0, "states_at_fermi_level_with_spin_orbit_per_eV_per_atom": 0.72, "dimensions_of_bonding": 3, "is_polar": false, "nearest_neighbours_Å": {"Ti–Ti": 2.43, "Ti–Pd": 2.52, "Ti–Pt": 2.73}, "neighbours": {"Ti1": "2 Pd at 2.52 Å, 4 Pt at 2.73 Å and 8 Ti at 3.09 Å", "Ti2": "8 Ti (2 at 2.43 to 2.54 and 6 at 2.95 to 3.16 Å), 4 Pt (1 at 2.75, 2 at 2.78 and 1 at 2.89 Å) and 2 Pd at 3.04 Å", "Pd": "10 Ti (2 at 2.52 and 8 at 3.04 Å, the nearest two 180° apart) and 4 Pt at 2.86 Å", "Pt": "10 Ti at 2.73 to 2.89 Å and 2 Pd at 2.86 Å [icosahedron]"}, "lowest_mixture_of_other_formulas": [{"formula": "Ti5Pt3", "space_group": "P-4m2", "share_of_atoms": 0.4, "formation_energy_eV_per_atom": -0.866, "structure_is_by_analogy": true}, {"formula": "Ti3Pt", "space_group": "Pm-3n", "share_of_atoms": 0.4, "formation_energy_eV_per_atom": -0.694, "structure_is_from": "the Materials Project"}, {"formula": "Ti3Pd5", "space_group": "P4/mmm", "share_of_atoms": 0.2, "formation_energy_eV_per_atom": -0.63, "structure_is_from": "the Materials Project"}], "energy_above_that_mixture_meV_per_atom": -6}, "structure": {"cell": {"a": 4.976, "c": 5.04}, "sites": [["Ti", "1a", 0, 0, 0], ["Ti", "4k", 0.2555, 0.5, 0.2627], ["Pd", "1d", 0, 0, 0.5], ["Pt", "2g", 0, 0.5, 0.7782]], "relaxed_in": "r²SCAN", "before_relaxation": {"source": "a guess, made by putting other elements into another crystal's structure, and relaxing or resizing it with learned potentials", "space_group": "P-4m2", "cell": {"a": 4.971, "c": 5.071}, "sites": [["Ti", "1a", 0, 0, 0], ["Ti", "4k", 0.2517, 0.5, 0.2631], ["Pd", "1d", 0, 0, 0.5], ["Pt", "2g", 0, 0.5, 0.7736]]}}, "notes_on_the_results": {"notes": ["The relaxed crystal is itself among the listed phases, one built by analogy with a form of Ti₅VPt₂.", "No lower state came from starting with parallel or opposed spins."]}, "run_times": {"relaxation_and_ground_state": ["The learned potential PET-MAD, first guess at the structure, which DFT may not use (8 atoms): 15 s on 4 vCPUs (AMD EPYC).", "r²SCAN single point, 12 runs: from 7 s (8 atoms, 250 k-points, light settings) to 43 s (16 atoms, 128 k-points, spin-polarised, light settings) on 4 vCPUs, summing to 4.7 min.", "r²SCAN relaxation (8 atoms, 288 k-points, 5 steps): 20 s on 4 vCPUs (AMD EPYC).", "r²SCAN single point with band energies (8 atoms, 360 k-points, bands at 165 k-points): 29 s on 4 vCPUs (AMD EPYC).", "r²SCAN single point with density of states (8 atoms, 128 k-points, 1,024-point k-mesh for the density of states): 16 s on 4 vCPUs (Intel Xeon).", "r²SCAN+SOC single point with density of states (8 atoms, 128 k-points, 1,024-point k-mesh for the density of states): 19 s on 16 vCPUs (AMD EPYC).", "Together these used 29 vCPU-minutes."]}}